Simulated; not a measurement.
{"formula": "AgIrSbO6", "space_group": "P-31c", "property": "surface energy and work function", "of": {"face": "(1 0 -1 0)", "termination": "Sb (out of IrSb), with half a plane of O at 0.19 Å, half a plane of O at 1.36 Å, Ir (out of IrSb) at 1.51 Å and Ag2O4 at 3.04 Å beneath it as cut"}, "method": {"name": "r²SCAN on a slab", "program": "dft", "known_error": "In our r²SCAN tests on four faces of Fe and Ni, work functions were 0.25 to 1.0 eV too low, and Fe's mean surface energy matched measurement; other magnets' are untested."}, "notes": ["The slab was started in the crystal's magnetic order, and no other was tried at the face.", "The surface stress is rough: in our test on one face of a metal, it went from 0.8 to 1.9 N/m with the mesh and the thickness.", "The moments are sizes, for each element's outermost atoms, however deep those lie. Each is within a sphere whose radius is about 0.4 of its atom's shortest bond, so a change in that bond at the face changes the value by that alone.", "The cut isn't flat, but goes round some atoms.", "The cut breaks 8.0 Ag–O (2.34 Å) and 8.0 Sb–O (2.00 Å) bonds per nm², for the two new faces together.", "The slab is bare and stoichiometric. A learned potential (PET-OMat) chose its cut and starting positions, from which r²SCAN relaxed it. A reconstruction may have been missed, and no other thickness was tried.", "The values leave out spin–orbit coupling.", "The remaining notes are on the crystal's structure and ground state.", "A non-collinear magnetic order, of which none was calculated, may be lower.", "Without a U, r²SCAN can turn an insulating oxide or halide with moments into a metal.", "The magnetic orders were compared without spin–orbit coupling, which is strong on Ir, and can change which is lowest.", "r²SCAN can give a metal moments that are too large, or that the real one lacks, and can choose the wrong order."], "caution": "The crystal's structure or ground state is in some doubt; see the notes after the results.", "values": {"surface_energy_J_per_m2": 1.0, "work_function_eV": 5.64, "tensile_surface_stress_averaged_over_directions_N_per_m": 0.9, "outer_atoms_move_out_from_slab_middle_A": {"Sb": -0.12}, "moment_within_spheres_of_topmost_atoms_μB": {"Ir": 0.9}, "their_moment_within_spheres_in_the_crystal_μB": {"Ir": 0.83}}, "structure": {"cell": {"a": 5.246, "c": 9.572}, "sites": [["Ag", "2b", 0, 0, 0], ["Ir", "2c", "1/3", "2/3", 0.25], ["Sb", "2d", "2/3", "1/3", 0.25], ["O", "12i", 0.0092, 0.3754, 0.1381]], "relaxed_in": "r²SCAN", "starting_structure": "a calculated one from the Alexandria database", "slab": {"atoms": 72, "thickness_A": 18.2, "surface_cell": {"a": 5.25, "b": 9.57, "gamma": 89.7}}}, "ground_state": {"method": "r²SCAN", "program": "dft", "energy_above_hull_meV_per_atom": 74, "magnetic_order": "antiferromagnetic"}, "notes_on_the_results": {"notes": ["Another cut of this face gives 1.06 J/m².", "The remaining notes are on the crystal's structure and ground state.", "In its magnetic order, a distortion strains the crystal by up to 0.3% and shifts atoms by up to 0.02 Å, which is averaged out in the structure that is given."]}, "run_times": {"this_property": ["The learned potential PET-OMat, first guess at the structure, which DFT may not use (36 atoms): 12 s on 4 vCPUs (AMD EPYC).", "The learned potential PET-OMat, screening and relaxations of candidate slabs, 4 runs: from 99 s (at most 96 atoms, 1 face) to 6.8 min (at most 144 atoms, 5 faces) on 16 vCPUs (Intel Xeon), summing to 13 min.", "r²SCAN relaxation in a fixed cell, 5 runs (72 atoms, spin-polarised, cell with vacuum): from 5.1 min (28 k-points, 5 steps) to 9.3 min (28 k-points, 7 steps) on 16 vCPUs (Intel Xeon), summing to 37 min.", "r²SCAN single point, 8 runs (spin-polarised): from 89 s (36 atoms, 550 k-points) to 14 min (72 atoms, 66 k-points, cell with vacuum) on 16 vCPUs, summing to 65 min.", "Together these used 31 vCPU-hours.", "These runs were for 5 cuts of its faces together."]}}